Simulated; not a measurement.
{"formula": "La15Y4Sc", "space_group": "P4/mmm", "property": "orbital make-up of the electronic states", "method": {"name": "r²SCAN, with Löwdin's projections of the states", "program": "our DFT code", "known_error": "In our tests on 61 crystals, our DFT code and VASP agreed within 0.05 eV on a centre and 1 point on a share nine times in ten, but another choice of orbitals often changes a share by 10 to 60% of itself, and typically moves a centre by 0.1 eV, or by 0.3 for an early metal's d and 0.7 for a metal's p."}, "notes": ["Our DFT code projects the states on free atoms' orbitals, made orthogonal by Löwdin's method, and our own script averages over energy, so counts and shares are approximate.", "The remaining notes are on the crystal's structure and ground state.", "r²SCAN can give a metal moments that are too large, or that the real one lacks, and can choose the wrong order."], "values": {"filled_shells": null, "shares_at_the_fermi_level_percent": null}, "structure": {"cell": {"a": 5.302, "c": 26.177}, "sites": [["La", "1a", 0, 0, 0], ["La", "2e", 0, 0.5, 0.5], ["La", "2g", 0, 0, 0.1978], ["La", "2g", 0, 0, 0.3993], ["La", "4i", 0, 0.5, 0.0976], ["La", "4i", 0, 0.5, 0.2984], ["Y", "2h", 0.5, 0.5, 0.1979], ["Y", "2h", 0.5, 0.5, 0.3991], ["Sc", "1c", 0.5, 0.5, 0]], "relaxed_in": "r²SCAN", "starting_structure": "a calculated one from the Alexandria database"}, "ground_state": {"method": "r²SCAN", "program": "our DFT code", "energy_above_hull_meV_per_atom": 8, "magnetic_order": "antiferromagnetic"}, "notes_on_the_results": {"notes": ["A run for this analysis departs from the ground state's: the energy differs by over 25 meV per atom and a moment differs by 0.79 μB. So one of the two isn't converged, or they are in different states. For that reason its figures, which follow, don't count as the crystal's values. Filled states per atom, of the shells that this analysis covers, with their centre, and in brackets their mean energies around the 10% and the 90% mark: La 5d, 2.4 electrons at −0.85 eV (−1.78 to −0.19); La 4f, 0.1 electrons at −0.50 eV (−1.27 to −0.08); Y 4d, 1.7 electrons at −0.77 eV (−1.45 to −0.17); Sc 3d, 1.5 electrons at −0.64 eV (−1.29 to −0.13). Energies are from the Fermi level, and states are counted down to −12 eV, or −17 for La 5d, Y 4d and Sc 3d. A shell may have gaps between its marks, and a little weight in a distant band can pull either one far out. The d shells of La, Y and Sc are wide enough to take in part of their neighbours' states, so their counts can be too high. The f shell of La is empty in the free atom, so what is counted in it is mixed in from other states, and depends much on the projection.", "A run for this analysis departs from the ground state's: the energy differs by over 25 meV per atom and a moment differs by 0.79 μB. So one of the two isn't converged, or they are in different states. For that reason its figures, which follow, don't count as the crystal's values. States at the Fermi level, per eV and per atom of each element: La 5d 0.733, La 4f 0.073, Y 4d 0.696 and Sc 3d 0.774. So the states there are 64% La 5d, 6% La 4f, 16% Y 4d, 5% Sc 3d and 9% in other orbitals. The d shells of La, Y and Sc are wide enough to take in part of their neighbours' states, so their shares can be too high. The f shell of La is empty in the free atom, so its share depends much on the projection. All the states, of both spins, per eV and atom: 0.858 at the Fermi level. Below it they average 1.413 over 0.3 eV and 1.554 over 1.5 eV, and above it 1.412 and 1.750. Averaged over about 0.1 eV, the curve that gives those means has 1.353 at its own Fermi level, so the figures at the Fermi level depend much on how the states are smeared and sampled. Within 1.5 eV of the Fermi level, and averaged over about 0.1 eV, that density is highest (2.26) at +0.95 eV. It is lowest (1.10) at the lower end of that range."]}, "run_times": {"this_property": ["Our DFT code, r²SCAN single point with density of states, 3 runs (40 atoms, 243-point k-mesh for the density of states, spin-polarised): from 13 min (75 k-points) to 20 min (147 k-points) on 16 vCPUs (AMD EPYC), summing to 48 min.", "Our DFT code, r²SCAN single point with density of states (40 atoms, 147 k-points, 243-point k-mesh for the density of states, spin-polarised): 19 min on 32 vCPUs (Intel Xeon).", "Together these used 23 vCPU-hours."]}}